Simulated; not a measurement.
{"formula": "Pb2ZrTiO6", "space_group": "Cm", "property": "shifts of the vibrations at Γ with pressure", "method": {"name": "harmonic modes at Γ, from force constants by perturbation theory in r²SCAN, in cells with 2% less and more volume, with the shape and atoms relaxed", "program": "The DFT code, with our own scripts for the modes and their slopes", "known_error": "In our tests on 14 insulators without moments, half of 62 measured slopes, all under 10 cm⁻¹ per GPa, were met within 0.4, and nine in ten within 1.1."}, "notes": ["A Grüneisen parameter is −d ln ν/d ln V, and a slope is that times the frequency over the bulk modulus, both at zero pressure and 0 K.", "Under 50 cm⁻¹ neither a Grüneisen parameter nor a slope counts as a value, since a small error in the forces can change them much.", "In our tests, two codes' Grüneisen parameters differed by up to 0.15 for lines above 170 cm⁻¹, and mostly by up to 0.4 for those from 90 to 150, and none under 90 was compared. For a line near 90 cm⁻¹ that pressure softens fast, they were −5.9 and −4.4.", "Polar modes are taken at their transverse frequencies.", "The cell's angles change too, so the axes' changes needn't add up to the volume's.", "Wavevectors q are in the reciprocal axes of the conventional cell.", "The vibrations are calculated without spin–orbit coupling, which can shift them with such heavy atoms.", "The remaining notes are on the crystal's structure and ground state.", "In a wide-gap oxide of Ti, V, Nb, Ta, Mo or W, the gap in r²SCAN is typically 0 to 15% below the measured edge of absorption, by our tests.", "With spin–orbit coupling a gap in r²SCAN is usually too narrow, so it needn't be nearer the real one than the gap without."], "caution": "Some of these results are doubtful; see the notes after them.", "values": {"highest_mode_slope_cm-1_per_GPa": 6.8, "highest_mode_gruneisen_parameter": 1.06, "least_gruneisen_parameter_of_modes_from_50_cm-1": null, "modes": [{"frequency_cm-1": 32, "symmetry": "A″", "allowed_in": "Raman and infrared", "gruneisen_parameter": null, "slope_cm-1_per_GPa": null, "kinetic_energy_and_motion": "Pb 95%"}, {"frequency_cm-1": 54, "symmetry": "A′", "allowed_in": "Raman and infrared", "gruneisen_parameter": null, "slope_cm-1_per_GPa": null, "kinetic_energy_and_motion": "O 49%, Pb 34%"}, {"frequency_cm-1": 74, "symmetry": "A′", "allowed_in": "Raman and infrared", "gruneisen_parameter": -0.1, "slope_cm-1_per_GPa": -0.1, "kinetic_energy_and_motion": "Pb 97%"}, {"frequency_cm-1": 77, "symmetry": "A″", "allowed_in": "Raman and infrared", "gruneisen_parameter": -0.7, "slope_cm-1_per_GPa": -0.5, "kinetic_energy_and_motion": "O 48%, Pb 34%"}, {"frequency_cm-1": 99, "symmetry": "A′", "allowed_in": "Raman and infrared", "gruneisen_parameter": 1.0, "slope_cm-1_per_GPa": 0.9, "kinetic_energy_and_motion": "Pb 83%"}, {"frequency_cm-1": 137, "symmetry": "A′", "allowed_in": "Raman and infrared", "gruneisen_parameter": 0.0, "slope_cm-1_per_GPa": 0.1, "kinetic_energy_and_motion": "Zr 52%, Pb 30%, O 17%"}, {"frequency_cm-1": 141, "symmetry": "A″", "allowed_in": "Raman and infrared", "gruneisen_parameter": -0.2, "slope_cm-1_per_GPa": -0.2, "kinetic_energy_and_motion": "O 42%, Zr 39%, Ti 17%"}, {"frequency_cm-1": 161, "symmetry": "A′", "allowed_in": "Raman and infrared", "gruneisen_parameter": -0.4, "slope_cm-1_per_GPa": -0.5, "kinetic_energy_and_motion": "O 39%, Ti 38%, Pb 21%"}, {"frequency_cm-1": 176, "symmetry": "A″", "allowed_in": "Raman and infrared", "gruneisen_parameter": -2.6, "slope_cm-1_per_GPa": -4.1, "kinetic_energy_and_motion": "O 87%"}, {"frequency_cm-1": 210, "symmetry": "A′", "allowed_in": "Raman and infrared", "gruneisen_parameter": -0.83, "slope_cm-1_per_GPa": -1.6, "kinetic_energy_and_motion": "Zr 53%, O 38%"}, {"frequency_cm-1": 219, "symmetry": "A″", "allowed_in": "Raman and infrared", "gruneisen_parameter": -0.12, "slope_cm-1_per_GPa": -0.2, "kinetic_energy_and_motion": "O 96%"}, {"frequency_cm-1": 237, "symmetry": "A″", "allowed_in": "Raman and infrared", "gruneisen_parameter": 0.04, "slope_cm-1_per_GPa": 0.1, "kinetic_energy_and_motion": "O 80%, Zr 16%"}, {"frequency_cm-1": 246, "symmetry": "A′", "allowed_in": "Raman and infrared", "gruneisen_parameter": 0.1, "slope_cm-1_per_GPa": 0.2, "kinetic_energy_and_motion": "O 67%, Zr 22%"}, {"frequency_cm-1": 268, "symmetry": "A′", "allowed_in": "Raman and infrared", "gruneisen_parameter": 0.52, "slope_cm-1_per_GPa": 1.2, "kinetic_energy_and_motion": "O 64%, Ti 27%"}, {"frequency_cm-1": 275, "symmetry": "A″", "allowed_in": "Raman and infrared", "gruneisen_parameter": -0.28, "slope_cm-1_per_GPa": -0.7, "kinetic_energy_and_motion": "O 98%"}, {"frequency_cm-1": 305, "symmetry": "A″", "allowed_in": "Raman and infrared", "gruneisen_parameter": 0.83, "slope_cm-1_per_GPa": 2.3, "kinetic_energy_and_motion": "O 97%"}, {"frequency_cm-1": 313, "symmetry": "A″", "allowed_in": "Raman and infrared", "gruneisen_parameter": -0.75, "slope_cm-1_per_GPa": -2.1, "kinetic_energy_and_motion": "Ti 50%, O 49%"}, {"frequency_cm-1": 313, "symmetry": "A′", "allowed_in": "Raman and infrared", "gruneisen_parameter": -0.25, "slope_cm-1_per_GPa": -0.7, "kinetic_energy_and_motion": "O 94%"}, {"frequency_cm-1": 334, "symmetry": "A′", "allowed_in": "Raman and infrared", "gruneisen_parameter": -0.64, "slope_cm-1_per_GPa": -1.9, "kinetic_energy_and_motion": "O 98%"}, {"frequency_cm-1": 349, "symmetry": "A′", "allowed_in": "Raman and infrared", "gruneisen_parameter": -0.98, "slope_cm-1_per_GPa": -3.0, "kinetic_energy_and_motion": "O 62%, Ti 38%"}, {"frequency_cm-1": 468, "symmetry": "A′", "allowed_in": "Raman and infrared", "gruneisen_parameter": 0.61, "slope_cm-1_per_GPa": 2.5, "kinetic_energy_and_motion": "O 68%, Ti 23%"}, {"frequency_cm-1": 496, "symmetry": "A″", "allowed_in": "Raman and infrared", "gruneisen_parameter": 0.73, "slope_cm-1_per_GPa": 3.2, "kinetic_energy_and_motion": "O 89%; stretches Ti–O"}, {"frequency_cm-1": 515, "symmetry": "A″", "allowed_in": "Raman and infrared", "gruneisen_parameter": 2.32, "slope_cm-1_per_GPa": 10.6, "kinetic_energy_and_motion": "O 94%"}, {"frequency_cm-1": 529, "symmetry": "A′", "allowed_in": "Raman and infrared", "gruneisen_parameter": 1.63, "slope_cm-1_per_GPa": 7.7, "kinetic_energy_and_motion": "O 84%; stretches Ti–O"}, {"frequency_cm-1": 563, "symmetry": "A′", "allowed_in": "Raman and infrared", "gruneisen_parameter": 1.92, "slope_cm-1_per_GPa": 9.6, "kinetic_energy_and_motion": "O 94%"}, {"frequency_cm-1": 605, "symmetry": "A′", "allowed_in": "Raman and infrared", "gruneisen_parameter": -0.23, "slope_cm-1_per_GPa": -1.2, "kinetic_energy_and_motion": "O 90%; stretches Ti–O"}, {"frequency_cm-1": 718, "symmetry": "A′", "allowed_in": "Raman and infrared", "gruneisen_parameter": 1.06, "slope_cm-1_per_GPa": 6.8, "kinetic_energy_and_motion": "O 99%; stretches Ti–O"}], "bulk_modulus_GPa": 113, "percent_change_of_axes_for_1_percent_of_volume": {"a": 0.56, "b": 0.31, "c": 0.12}}, "measured": ["Measured on PbZr0.5Ti0.5O3 (alloy): bulk modulus 76 GPa (ceramic, sample possibly porous)."], "structure": {"cell": {"a": 5.962, "b": 5.804, "c": 7.983, "beta": 90.44}, "sites": [["Pb", "2a", 0, 0, 0], ["Pb", "2a", 0.001, 0, 0.5207], ["Zr", "2a", 0.4454, 0, 0.2727], ["Ti", "2a", 0.4693, 0, 0.7731], ["O", "2a", 0.3984, 0, 0.0136], ["O", "2a", 0.4001, 0, 0.5399], ["O", "4b", 0.1559, 0.2506, 0.7797], ["O", "4b", 0.1641, 0.2363, 0.2844]], "relaxed_in": "r²SCAN", "starting_structure": "a calculated one from the Materials Project"}, "ground_state": {"method": "r²SCAN", "program": "dft", "energy_above_hull_meV_per_atom": 29, "magnetic_order": "none"}, "notes_on_the_results": {"notes": ["The line at 54 cm⁻¹ moves too unevenly on the two sides to have a single slope. Squeezing and stretching give Grüneisen parameters of 3.55 and 0.45. Any other figure for such a line is the mean of the two sides', and counts as no value.", "Its harmonic spectrum, by frozen waves, has a mode of 31i cm⁻¹ at the zone-boundary point q = (1, 0, 0), so the crystal may distort at 0 K, and all of this is for the undistorted structure.", "The remaining notes are on the crystal's structure and ground state.", "The crystal's relaxation began in space group P1 with 10 atoms in the primitive cell, and ended within 0.03 Å of the higher symmetry of space group Cm.", "Another structure of this formula, one from the Materials Project in space group P4mm, lies 8 meV per atom below the crystal."]}, "run_times": {"this_property": ["r²SCAN relaxation in a fixed cell, 9 runs (10 atoms, 288 k-points): from 14 s (1 step) to 43 s (6 steps) on 16 vCPUs (AMD EPYC), summing to 4.9 min.", "r²SCAN DFPT Γ-point phonons with their ground state, 3 runs (10 atoms, 64 k-points): 20 to 53 s each on 16 vCPUs, summing to 94 s.", "Together these used 1.7 vCPU-hours."]}}